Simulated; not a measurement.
{"formula": "C19H12N2O2S", "space_group": "P-1", "property": "refractive index and optical absorption", "method": {"name": "r²SCAN+rVV10 by independent particles, moved to HSE06's gap, without excitons, local fields, phonons or spin–orbit coupling", "program": "dft", "known_error": "In our tests on three crystals of molecules or rare-gas atoms the refractive index was 6 to 9% too high, partly because their relaxed cells are denser than the measured ones."}, "notes": ["Local fields, which are strong in a molecule or a molecular ion, would lower the index most along its bonds, and can halve the birefringence, though they hardly changed a carbonate's.", "The onsets rest on HSE06's gap, which is too narrow in such crystals, and leave out excitons, which lower a real edge and so take back much of that error, or reverse it. In our two tests, that gap lay 0.3 and 0.4 eV above the measured edge of absorption.", "Coordinates of k are in the reciprocal axes of the conventional cell."], "caution": "The crystal's structure or ground state is in some doubt; see the notes after the results.", "structure": {"cell": {"a": 7.138, "b": 9.32, "c": 12.166, "alpha": 102.13, "beta": 97.29, "gamma": 111.78}, "sites": [["C", "2i", 0.002, 0.031, 0.2846], ["C", "2i", 0.0334, 0.9316, 0.3493], ["C", "2i", 0.0407, 0.2316, 0.7007], ["C", "2i", 0.1063, 0.0303, 0.8317], ["C", "2i", 0.1494, 0.295, 0.8158], ["C", "2i", 0.1822, 0.1969, 0.88], ["C", "2i", 0.2634, 0.7038, 0.0795], ["C", "2i", 0.2684, 0.5837, 0.1301], ["C", "2i", 0.2949, 0.6613, 0.5527], ["C", "2i", 0.3454, 0.8261, 0.5768], ["C", "2i", 0.3546, 0.5961, 0.637], ["C", "2i", 0.3573, 0.863, 0.1467], ["C", "2i", 0.3692, 0.6225, 0.245], ["C", "2i", 0.3677, 0.0135, 0.122], ["C", "2i", 0.4628, 0.9018, 0.2628], ["C", "2i", 0.4556, 0.9239, 0.6867], ["C", "2i", 0.4635, 0.6937, 0.7477], ["C", "2i", 0.4709, 0.7822, 0.3116], ["C", "2i", 0.4869, 0.143, 0.2286], ["H", "2i", 0.0147, 0.3091, 0.6512], ["H", "2i", 0.1173, 0.9873, 0.4383], ["H", "2i", 0.2095, 0.4234, 0.856], ["H", "2i", 0.1847, 0.6718, 0.99], ["H", "2i", 0.1912, 0.4583, 0.0801], ["H", "2i", 0.2107, 0.5818, 0.4672], ["H", "2i", 0.2687, 0.2467, 0.9686], ["H", "2i", 0.3019, 0.8762, 0.5101], ["H", "2i", 0.3172, 0.4685, 0.6144], ["H", "2i", 0.3662, 0.5271, 0.2832], ["H", "2i", 0.4478, 0.1897, 0.5998], ["H", "2i", 0.5115, 0.6447, 0.8139], ["O", "2i", 0.063, 0.2889, 0.2825], ["O", "2i", 0.1672, 0.2499, 0.4448], ["N", "2i", 0.0832, 0.2002, 0.3415], ["N", "2i", 0.2932, 0.0468, 0.0331], ["S", "2i", 0.1486, 0.9052, 0.9127]], "relaxed_in": "r²SCAN+rVV10", "starting_structure": "a measured one from the Crystallography Open Database"}, "values": {"refractive_index_at_long_wavelengths": 2.07, "electronic_permittivity": 4.27, "refractive_index_at_589_nm": 2.38, "refractive_index_at_589_nm_by_polarisation": {"at 26° from a": 1.64, "at 17° from b": 2.3, "at 32° from c": 3.0}, "birefringence_at_long_wavelengths": 0.812, "birefringence_at_589_nm": 1.357, "abbe_number": null, "onset_of_direct_absorption_at_1_per_μm_eV": 2.43, "onset_above_band_gap_eV": 0.01, "onset_of_direct_absorption_at_10_per_μm_eV": 2.44, "direct_absorption_at_589_nm_per_μm": 0, "efficiency_of_an_ideal_solar_cell_0.5_μm_thick_by_direct_absorption_percent": 13.8}, "ground_state": {"method": "r²SCAN+rVV10", "program": "dft", "energy_above_hull_meV_per_atom": 321, "magnetic_order": "none"}, "notes_on_the_results": {"notes": ["Every transition is moved up by 0.64 eV, which makes the least direct gap 2.43 eV, as in HSE06. That is also its band gap, to within 0.02 eV.", "The transition across r²SCAN+rVV10's least direct gap, at a point near k = (0.22, −0.54, 0.3), is weak: its Kane energy 2|p|²/m is 0.81 eV, as a mean over polarisations. The first transition at that point whose mean Kane energy is 1 eV or more lies 2.14 eV higher. But absorption is strong just above that gap, so the transition across the least direct gap doesn't describe the edge.", "Some polarisation reaches 1 per μm at 2.43 eV, and at 2.94 eV all of them do, a spread of 0.50 eV. The first polarisation lies at 39° from c and the last at 42° from b, 86° apart.", "Up to 9 eV, the mean ε₂, smoothed by 0.1 eV, has 6 peaks, of which the lowest in energy and the most prominent are 4.4 at 2.6 eV, 6.1 at 4.6 eV, 3.7 at 5.4 eV and 2.8 at 7.1 eV.", "The mean index rises by 0.2664 from 656 to 486 nm, for an Abbe number of 5.2, which doesn't count, since the crystal absorbs at or near those wavelengths.", "Sunlight (AM1.5G) offers 7.2 mA/cm² above the band gap of 2.42 eV, of which a film 500 nm thick on a mirror, with no reflection at its front, absorbs 7.1. With only the radiative loss of a perfect absorber with that gap, a film's efficiency would be 13.8%.", "The remaining notes are on the crystal's structure and ground state.", "In our tests on crystals of molecules, so narrow a gap in r²SCAN+rVV10 was typically 25 to 40% narrower than HSE06's, which may itself be too narrow."]}, "run_times": {"this_property": ["HSE06 single point with band energies (72 atoms, 12 k-points, bands at 9 k-points): 36 s on 32 vCPUs (AMD EPYC).", "r²SCAN+rVV10 single point with independent-particle optics (72 atoms, 24 k-points, 289 bands, k·p interpolation between the k-points): 59 s on 16 vCPUs (AMD EPYC).", "r²SCAN+rVV10 single point with independent-particle optics (72 atoms, 24 k-points, 1 k-point for the optics, 93 empty bands): 98 s on 16 vCPUs (Intel Xeon).", "Together these used 61 vCPU-minutes."]}}